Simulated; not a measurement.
{"series": "Guests put into the same voids of amorphous Ta₇₅Si₂₅, in which only the guest changes", "guest": "Al", "host": "amorphous Ta₇₅Si₂₅", "what": "One extra Al atom, put in turn into each cell's roomiest void and the roomiest that lies 4.5 Å or more from that, and the lowest way that was found out of the place in which it comes to rest. That can be the site of a host atom, which it has pushed away. These are single hops, often uphill or with neighbours moving too, and not a path across the film.", "method": "Plane-wave PAW DFT in our DFT code, in neutral cells at the host's own lattice, with a Gaussian smearing of 0.1 eV and no vibrational terms. r²SCAN relaxed the atoms to about 0.025 eV/Å, and ran climbing-image elastic bands to 0.06, at the one k-point (¼, ¼, ¼) and without the program's default test that a top has only one unstable direction. Its energies are single points with a search for lower electronic states, on a shifted 2×2×2 mesh, with a smooth cutoff centred on 510 eV, and are extrapolated to no smearing. PBEsol and RPBE have the same structures, scaled to the host's volume in that functional, with no relaxation or search of their own, so a very low barrier can come out negative. They start from r²SCAN's state, or for a foreign guest from V to Ni afresh, with a moment on it.", "search": "The learned potential PET-MAD-S 1.6 let the guest fall, up to six times, to any lower state that it found within 2 Å or behind a barrier under 0.3 eV. It then pulled it in up to 16 directions until it rested in a well 2 Å or more away, and relaxed up to six of those paths. r²SCAN ran up to four of the lowest. From r²SCAN's start, another learned potential then made bands to up to 32 points around the guest, and r²SCAN ran up to three of the lowest. Where r²SCAN met a lower start, both searches proposed again from there, for up to six rounds in all. r²SCAN's lowest band from the last start that moves the guest 1.8 Å or more is given, with any that ends in a well preferred.", "definitions": "The solution energy is the cell's with the guest, less the host's and that of an atom of the guest's element. Where the host relaxed to a lower state once the guest was taken out, that state is the reference (host_settled_by_eV). The barrier is the path's top over its start, and the top over the element is the sum of those two. Any settling of the glass along the path counts in its top and end. An element's reference is its crystal, relaxed in each functional: face-centred cubic Al. A rate is (kT/h) exp(−barrier/kT), with that prefactor assumed, for a guest that is already at the start. It ignores the hop back, and so is no rate of diffusion. Neighbours lie within 0.45 Å of the sum of the two covalent radii. Charges and volumes are Bader's, and are null where the program warned of unstable basins at or beside the guest, and for Be, whose charges proved erratic. Moments are Hirshfeld's, and in a host that is otherwise no magnet a small one on the cell alone may be an artefact. atoms_near lists those within 3.6 Å of the guest, by their x, y and z from it in Å. band is at the one k-point, and gives each image's distance of the guest from its start in Å, and its energy in eV. Of the other bands, an unfinished one was usually stopped as too high, so its top is no saddle, and one to no well ends under 0.05 eV below its top. band's_warnings are the program's own codes. estimated_change_at_a_relaxed_volume_eV comes from the pressures and the bulk modulus, and isn't included in any value.", "lab_check": "This missed its check. It rests on three loose measurements of Cu's activation energy, with a mark of 25% on average. The last probably includes the energy of solution, and our mean top over the element is 58% under it. We found no value that we could use for amorphous Ta–N, Ta–Si–N, Ti–Si–N, W–N or a carbide. In 32 scored cases in metallic glasses the same barrier was on average 53% off, and too low in all. So these single hops' barriers and rates shouldn't be taken for those of long-range diffusion. No solution energy was checked.", "known_errors": "Sites differ, so in nitrides and carbides a case's mean solution energy has a standard error of about 0.24 eV (34% of its typical size), and its mean barrier one of 0.23 eV (18%). In other hosts those are 0.16 eV (26%) and 0.18 eV (16%). A missed path leaves a barrier too high, and a missed site leaves a solution energy too high and usually its barrier too low. A settling of the glass that no run exposed counts as binding, and leaves a solution energy too low. The later rounds of the search lowered the first round's top by over 0.1 eV in 161 of 791 voids. In 5% of hops the motion across the top is chiefly the host's, so the barrier of the guest's own step may differ. In 15 cases, a search twice as hard from another seed moved 90 solution energies by a mean of 0.24 eV (31% of their mean size): 22 down and 14 up by over 0.1 eV, and at worst by 2.0. It moved 88 barriers by a mean of 0.29 eV (22% of their mean size): 22 down and 24 up by over 0.1 eV, and at worst by 2.5. It moved those 15 cases' mean barriers by a mean of 0.16 eV (12% of their mean size). Going from the one k-point to the mesh moved 1309 barriers of voids and vacancies by a mean of 0.05 eV (5% of their mean size), and a 3×3×3 mesh then moved 16 voids' barriers by a mean of 0.02 eV (1% of their mean size). VASP's r²SCAN, on the same structures, differed from 23 barriers by a mean of 0.005 eV (0.5% of their mean size). The test of a top's order left 13 voids' barriers unchanged, 12 of them in metallic glasses. Three more, in trial cells of nitrides, gave no comparison, as the repeat found a lower start. No larger cell was tried.", "the_host": {"cells": "3 periodic cells with no surface, chosen from four or five for a low energy and no strong Bragg peak, though so small a cell can be partly ordered or demixed. Learned potentials quenched them from the melt (NEP89, under 1 GPa, at about 4 and 60 K/ps). The learned PET-MAD-S 1.6 annealed each briefly and kept whichever of 770 or more local disturbances, swaps of unlike atoms among them, lowered it, and r²SCAN relaxed it to about zero stress. Such a glass can still settle further, and a deposited film can be more porous, less pure or crystalline.", "atoms_in_a_cell": {"Si": 25, "Ta": 75}, "in_r²SCAN_without_spin": {"density_g_cm3": 13.92, "one_cell's_rough_bulk_modulus_GPa": 210, "states_at_the_Fermi_level_per_eV_and_atom": 0.59, "mean_Bader_charges_e": {"Si": -1.31, "Ta": 0.44}}}, "over_the_voids": {"solution_energy_eV": {"count": 6, "mean": {"r²SCAN": 0.96, "PBEsol": 1.0, "RPBE": 0.95}, "r²SCAN's_range": [0.64, 1.52], "r²SCAN's_standard_error": 0.13, "methods'_agreement_beyond_0.05_eV": {"on_each_member's_sign": {"agree": 6, "disagree": 0}, "on_each_pair's_order": {"agree": 12, "disagree": 0, "too_close_to_tell": 3}}}, "barrier_eV": {"count": 6, "mean": {"r²SCAN": 0.84, "PBEsol": 0.75, "RPBE": 0.76}, "r²SCAN's_range": [0.7, 1.01], "r²SCAN's_standard_error": 0.05, "methods'_agreement_beyond_0.05_eV": {"on_each_member's_sign": {"agree": 6, "disagree": 0}, "on_each_pair's_order": {"agree": 12, "disagree": 0, "too_close_to_tell": 3}}}, "top_over_the_element_eV": {"count": 6, "mean": {"r²SCAN": 1.81, "PBEsol": 1.75, "RPBE": 1.71}, "r²SCAN's_range": [1.47, 2.24], "r²SCAN's_standard_error": 0.11, "methods'_agreement_beyond_0.05_eV": {"on_each_member's_sign": {"agree": 6, "disagree": 0}, "on_each_pair's_order": {"agree": 12, "disagree": 0, "too_close_to_tell": 3}}}}, "voids": [{"cell": 1, "solution_energy_eV": {"r²SCAN": 1.03, "PBEsol": 1.08, "RPBE": 1.05}, "barrier_eV": {"r²SCAN": 0.7, "PBEsol": 0.6, "RPBE": 0.59}, "top_over_the_element_eV": {"r²SCAN": 1.73, "PBEsol": 1.68, "RPBE": 1.65}, "end_over_start_eV": {"r²SCAN": 0.1, "PBEsol": 0.06, "RPBE": -0.02}, "log10_of_the_hop's_rate_per_s": {"100 °C": {"r²SCAN": 3.4, "PBEsol": 4.8, "RPBE": 4.9, "spread": 1.5}, "400 °C": {"r²SCAN": 7.9, "PBEsol": 8.6, "RPBE": 8.7, "spread": 0.8}}, "in_r²SCAN": {"start's_distance_from_the_void_Å": 0.3, "at_the_start": {"neighbours": {"Si": {"count": 2, "shortest_Å": 2.42, "mean_Å": 2.44}, "Ta": {"count": 7, "shortest_Å": 2.49, "mean_Å": 2.64}}, "charge_e": 1.23, "volume_Å³": 7.7, "moment_μB": 0.0, "atoms_near": "Si 0.93 1.51 1.65; Si -2.00 0.76 -1.20; Ta 0.07 -1.08 2.24; Ta 0.00 -0.67 -2.40; Ta 2.40 0.66 -0.48; Ta -1.73 -1.89 -0.15; Ta -1.71 1.51 1.44; Ta 0.11 2.59 -0.79; Ta 0.82 -2.84 -0.39; Si 2.49 -1.49 -1.60"}, "host_atoms_displaced_over_1_Å_at_the_start": {}, "rise_in_the_cell's_pressure_on_insertion_GPa": 1.83, "estimated_change_at_a_relaxed_volume_eV": {"solution_energy": -0.09, "barrier": -0.01}, "at_the_top": {"neighbours": {"Si": {"count": 2, "shortest_Å": 2.34, "mean_Å": 2.46}, "Ta": {"count": 7, "shortest_Å": 2.47, "mean_Å": 2.74}}, "charge_e": 1.17, "volume_Å³": 8.7, "moment_μB": 0.0, "atoms_near": "Si -1.31 1.10 -1.59; Ta 1.23 -1.29 1.71; Ta -1.03 2.02 1.19; Si 1.64 1.44 1.39; Ta 0.64 -0.65 -2.42; Ta -0.82 -2.46 -0.51; Ta 0.99 2.44 -1.06; Ta 2.86 0.41 -0.54; Ta -1.69 -1.68 2.07; Ta 1.84 -2.81 -0.78; Ta -3.45 0.67 0.18"}, "moving_most_across_the_top": "the guest", "at_the_end": {"neighbours": {"Si": {"count": 2, "shortest_Å": 2.35, "mean_Å": 2.5}, "Ta": {"count": 7, "shortest_Å": 2.49, "mean_Å": 2.71}}, "charge_e": 0.81, "volume_Å³": 10.2, "moment_μB": 0.0}, "jump_Å": 2.05, "neighbours_left_behind": 4, "other_atoms_that_moved_over_1_Å": [], "band": [[0.0, 0.0], [0.2, 0.17], [0.5, 0.56], [0.9], [1.3, 0.72], [1.8, 0.41], [2.0, 0.26]], "other_bands'_tops_eV": ["0.82", "0.82", "2.00 (unfinished)"], "moved_with_spin": false, "rise_in_the_cell's_pressure_from_start_to_top_GPa": 0.15}}, {"cell": 1, "solution_energy_eV": {"r²SCAN": 1.0, "PBEsol": 1.0, "RPBE": 0.9}, "barrier_eV": {"r²SCAN": 1.01, "PBEsol": 0.95, "RPBE": 0.9}, "top_over_the_element_eV": {"r²SCAN": 2.01, "PBEsol": 1.94, "RPBE": 1.8}, "end_over_start_eV": {"r²SCAN": 0.53, "PBEsol": 0.49, "RPBE": 0.52}, "log10_of_the_hop's_rate_per_s": {"100 °C": {"r²SCAN": -0.7, "PBEsol": 0.1, "RPBE": 0.8, "spread": 1.5}, "400 °C": {"r²SCAN": 5.6, "PBEsol": 6.1, "RPBE": 6.4, "spread": 0.8}}, "in_r²SCAN": {"start's_distance_from_the_void_Å": 1.0, "at_the_start": {"neighbours": {"Si": {"count": 3, "shortest_Å": 2.33, "mean_Å": 2.48}, "Ta": {"count": 7, "shortest_Å": 2.55, "mean_Å": 2.77}}, "charge_e": 1.45, "volume_Å³": 7.3, "moment_μB": 0.0, "atoms_near": "Si 0.84 1.37 1.70; Si -0.29 -1.87 -1.56; Ta -1.60 -1.82 0.79; Ta 1.70 0.38 -1.92; Si -2.56 0.63 -0.22; Ta -0.31 2.70 -0.32; Ta 2.61 -0.63 0.75; Ta 0.48 -1.04 2.58; Ta -1.26 0.33 -2.63; Ta -1.78 0.91 2.18"}, "host_atoms_displaced_over_1_Å_at_the_start": {}, "rise_in_the_cell's_pressure_on_insertion_GPa": 1.88, "estimated_change_at_a_relaxed_volume_eV": {"solution_energy": -0.09, "barrier": -0.04}, "at_the_top": {"neighbours": {"Si": {"count": 3, "shortest_Å": 2.38, "mean_Å": 2.47}, "Ta": {"count": 6, "shortest_Å": 2.59, "mean_Å": 2.75}}, "charge_e": 1.31, "volume_Å³": 8.1, "moment_μB": 0.0, "atoms_near": "Si -2.31 0.00 0.54; Si 1.68 0.58 1.70; Si 0.52 -2.31 -1.04; Ta 0.71 2.48 0.22; Ta -0.41 -0.35 -2.54; Ta -0.70 -2.18 1.31; Ta 2.37 -0.16 -1.24; Ta -0.89 0.43 2.56; Ta -2.03 2.48 -0.53; Ta -2.46 -2.23 -0.84"}, "moving_most_across_the_top": "the guest", "at_the_end": {"neighbours": {"Si": {"count": 2, "shortest_Å": 2.45, "mean_Å": 2.46}, "Ta": {"count": 7, "shortest_Å": 2.66, "mean_Å": 2.89}}, "charge_e": 1.05, "volume_Å³": 9.8, "moment_μB": 0.0}, "jump_Å": 1.92, "neighbours_left_behind": 3, "other_atoms_that_moved_over_1_Å": ["Ta 1.7"], "band": [[0.0, 0.0], [0.0, 0.11], [0.5, 0.55], [1.1, 0.93], [1.5, 0.83], [1.7, 0.6], [1.8, 0.41], [1.9, 0.37], [1.8, 0.53], [1.8, 0.53], [1.9, 0.49]], "band's_warnings": ["neb_end_point"], "other_bands'_tops_eV": ["1.25", "1.22 (unfinished)", "1.22 (unfinished)", "1.25 (unfinished)"], "moved_with_spin": false, "rise_in_the_cell's_pressure_from_start_to_top_GPa": 0.38}}, {"cell": 2, "took_the_site_of_a_host_atom": "Si", "solution_energy_eV": {"r²SCAN": 0.91, "PBEsol": 0.96, "RPBE": 0.87}, "barrier_eV": {"r²SCAN": 0.85, "PBEsol": 0.74, "RPBE": 0.78}, "top_over_the_element_eV": {"r²SCAN": 1.76, "PBEsol": 1.7, "RPBE": 1.65}, "end_over_start_eV": {"r²SCAN": -0.16, "PBEsol": -0.1, "RPBE": -0.11}, "log10_of_the_hop's_rate_per_s": {"100 °C": {"r²SCAN": 1.4, "PBEsol": 2.9, "RPBE": 2.3, "spread": 1.5}, "400 °C": {"r²SCAN": 6.8, "PBEsol": 7.6, "RPBE": 7.3, "spread": 0.8}}, "host_settled_by_eV": {"r²SCAN": 0.09}, "in_r²SCAN": {"start's_distance_from_the_void_Å": 1.5, "at_the_start": {"neighbours": {"Si": {"count": 2, "shortest_Å": 2.49, "mean_Å": 2.55}, "Ta": {"count": 8, "shortest_Å": 2.66, "mean_Å": 2.83}}, "charge_e": 0.74, "volume_Å³": 11.0, "moment_μB": 0.0}, "host_atoms_displaced_over_1_Å_at_the_start": {"Si": 1}, "rise_in_the_cell's_pressure_on_insertion_GPa": 2.08, "estimated_change_at_a_relaxed_volume_eV": {"solution_energy": -0.12, "barrier": 0.02}, "at_the_top": {"neighbours": {"Si": {"count": 3, "shortest_Å": 2.4, "mean_Å": 2.47}, "Ta": {"count": 7, "shortest_Å": 2.53, "mean_Å": 2.83}}, "charge_e": 1.39, "volume_Å³": 7.6, "moment_μB": 0.0, "atoms_near": "Si 0.62 2.32 -0.07; Si 1.18 -0.97 -1.99; Si -2.45 -0.43 -0.38; Ta 2.10 -1.21 0.71; Ta -1.26 -1.21 1.91; Ta -1.05 0.66 -2.33; Ta -1.77 1.83 0.79; Ta 0.63 0.90 2.82; Ta -1.13 -2.72 -0.97; Ta 1.63 1.73 -2.22; Si 0.50 -3.24 1.10"}, "moving_most_across_the_top": "Si, 2.4 Å from the guest", "at_the_end": {"neighbours": {"Si": {"count": 1, "shortest_Å": 2.57, "mean_Å": 2.57}, "Ta": {"count": 9, "shortest_Å": 2.58, "mean_Å": 2.87}}, "charge_e": 0.66, "volume_Å³": 11.5, "moment_μB": 0.0}, "jump_Å": 2.58, "neighbours_left_behind": 6, "other_atoms_that_moved_over_1_Å": ["Si 2.8", "Si 1.9"], "band": [[0.0, 0.0], [0.3, 0.28], [0.7, 0.77], [1.0, 0.4], [1.1, 0.25], [1.4, 0.57], [1.8], [1.9, 0.89], [2.0, 0.65], [2.4, 0.21], [2.6, -0.1]], "other_bands'_tops_eV": ["1.83 (unfinished)", "1.83 (unfinished)", "2.52 (unfinished)", "2.67 (unfinished)"], "moved_with_spin": false, "rise_in_the_cell's_pressure_from_start_to_top_GPa": -0.24}}, {"cell": 2, "solution_energy_eV": {"r²SCAN": 1.52, "PBEsol": 1.5, "RPBE": 1.47}, "barrier_eV": {"r²SCAN": 0.72, "PBEsol": 0.53, "RPBE": 0.59}, "top_over_the_element_eV": {"r²SCAN": 2.24, "PBEsol": 2.03, "RPBE": 2.06}, "end_over_start_eV": {"r²SCAN": 0.18, "PBEsol": 0.13, "RPBE": 0.11}, "log10_of_the_hop's_rate_per_s": {"100 °C": {"r²SCAN": 3.2, "PBEsol": 5.8, "RPBE": 4.9, "spread": 2.6}, "400 °C": {"r²SCAN": 7.8, "PBEsol": 9.2, "RPBE": 8.7, "spread": 1.4}}, "host_settled_by_eV": {"r²SCAN": 0.09}, "in_r²SCAN": {"start's_distance_from_the_void_Å": 0.7, "at_the_start": {"neighbours": {"Si": {"count": 3, "shortest_Å": 2.36, "mean_Å": 2.49}, "Ta": {"count": 7, "shortest_Å": 2.5, "mean_Å": 2.78}}, "charge_e": 1.27, "volume_Å³": 7.9, "moment_μB": 0.0, "atoms_near": "Si 1.11 0.33 2.06; Ta -2.29 -0.99 0.19; Si 1.49 -1.04 -1.79; Si -1.78 1.82 -0.22; Ta 0.22 1.28 -2.26; Ta 2.60 0.57 0.03; Ta 0.79 -2.55 0.54; Ta 0.76 2.71 0.27; Ta -1.03 -1.69 -2.17; Ta -1.13 1.78 2.42; Ta -0.34 -1.55 2.98"}, "host_atoms_displaced_over_1_Å_at_the_start": {}, "rise_in_the_cell's_pressure_on_insertion_GPa": 1.91, "estimated_change_at_a_relaxed_volume_eV": {"solution_energy": -0.1, "barrier": 0.0}, "at_the_top": {"neighbours": {"Si": {"count": 1, "shortest_Å": 2.51, "mean_Å": 2.51}, "Ta": {"count": 6, "shortest_Å": 2.64, "mean_Å": 2.69}}, "charge_e": 0.6, "volume_Å³": 11.7, "moment_μB": 0.0, "atoms_near": "Si 1.90 -0.71 1.47; Ta -1.76 -1.45 -1.32; Ta -0.27 -2.21 1.48; Ta 0.63 2.28 -1.24; Ta -1.99 1.66 0.69; Ta 2.34 -0.19 -1.32; Ta 1.70 1.81 1.28; Si -1.89 1.26 -1.84; Si -2.71 -0.92 1.19; Ta 0.72 -3.16 -1.03; Ta 0.15 0.57 -3.48"}, "moving_most_across_the_top": "the guest", "at_the_end": {"neighbours": {"Si": {"count": 2, "shortest_Å": 2.43, "mean_Å": 2.45}, "Ta": {"count": 7, "shortest_Å": 2.53, "mean_Å": 2.81}}, "charge_e": null, "moment_μB": 0.0}, "jump_Å": 3.32, "neighbours_left_behind": 7, "other_atoms_that_moved_over_1_Å": ["Ta 1.9", "Ta 1.1"], "band": [[0.0, 0.0], [0.3, 0.33], [1.0, 0.1], [1.1, 0.35], [1.3, 0.56], [1.7], [2.3, 0.51], [2.7, 0.26], [2.8, 0.5], [3.1, 0.7], [3.3, 0.22]], "other_bands'_tops_eV": ["0.88", "1.19", "1.10 (unfinished)", "1.11 (unfinished)", "1.27 (unfinished)"], "moved_with_spin": false, "rise_in_the_cell's_pressure_from_start_to_top_GPa": -0.01}}, {"cell": 3, "solution_energy_eV": {"r²SCAN": 0.64, "PBEsol": 0.74, "RPBE": 0.74}, "barrier_eV": {"r²SCAN": 0.83, "PBEsol": 0.76, "RPBE": 0.8}, "top_over_the_element_eV": {"r²SCAN": 1.47, "PBEsol": 1.5, "RPBE": 1.55}, "end_over_start_eV": {"r²SCAN": -0.53, "PBEsol": -0.5, "RPBE": -0.57}, "log10_of_the_hop's_rate_per_s": {"100 °C": {"r²SCAN": 1.6, "PBEsol": 2.6, "RPBE": 2.0, "spread": 1.0}, "400 °C": {"r²SCAN": 6.9, "PBEsol": 7.4, "RPBE": 7.1, "spread": 0.5}}, "in_r²SCAN": {"start's_distance_from_the_void_Å": 0.6, "at_the_start": {"neighbours": {"Si": {"count": 1, "shortest_Å": 2.7, "mean_Å": 2.7}, "Ta": {"count": 8, "shortest_Å": 2.5, "mean_Å": 2.63}}, "charge_e": 0.57, "volume_Å³": 10.0, "moment_μB": 0.0, "atoms_near": "Ta 0.82 2.23 0.76; Ta 1.00 -2.27 0.41; Ta -1.44 1.53 -1.41; Ta -2.19 -1.32 0.23; Ta 0.56 -0.37 2.57; Si 2.61 0.14 0.67; Ta -0.59 -1.26 -2.31; Ta 1.91 0.19 -1.91; Ta -1.82 1.21 1.81; Si 0.88 2.76 -1.85"}, "host_atoms_displaced_over_1_Å_at_the_start": {}, "rise_in_the_cell's_pressure_on_insertion_GPa": 1.77, "estimated_change_at_a_relaxed_volume_eV": {"solution_energy": -0.08, "barrier": -0.04}, "at_the_top": {"neighbours": {"Ta": {"count": 7, "shortest_Å": 2.47, "mean_Å": 2.7}}, "charge_e": 0.31, "volume_Å³": 13.4, "moment_μB": 0.0, "atoms_near": "Ta -1.71 -1.72 -0.43; Ta 1.65 1.94 0.12; Ta 1.74 -1.93 -0.40; Ta -0.47 1.47 -2.13; Ta 1.68 -0.27 2.03; Ta -1.37 2.19 0.74; Ta 0.19 -1.19 -3.04; Si -2.17 -0.48 -2.65; Ta -3.33 0.98 -0.75"}, "moving_most_across_the_top": "the guest", "at_the_end": {"neighbours": {"Si": {"count": 1, "shortest_Å": 2.59, "mean_Å": 2.59}, "Ta": {"count": 8, "shortest_Å": 2.48, "mean_Å": 2.62}}, "charge_e": null, "moment_μB": 0.0}, "jump_Å": 3.34, "neighbours_left_behind": 6, "other_atoms_that_moved_over_1_Å": [], "band": [[0.0, 0.0], [0.2, 0.32], [0.4, 0.75], [1.1], [1.7, 0.51], [2.4, -0.42], [2.5, -0.62], [2.6, -0.29], [2.8, -0.26], [3.1, -0.43], [3.3, -0.6]], "other_bands'_tops_eV": ["0.98", "1.00", "1.64 (unfinished)", "1.75 (unfinished)", "1.94 (unfinished)"], "moved_with_spin": false, "rise_in_the_cell's_pressure_from_start_to_top_GPa": 0.43}}, {"cell": 3, "solution_energy_eV": {"r²SCAN": 0.67, "PBEsol": 0.71, "RPBE": 0.66}, "barrier_eV": {"r²SCAN": 0.96, "PBEsol": 0.92, "RPBE": 0.92}, "top_over_the_element_eV": {"r²SCAN": 1.63, "PBEsol": 1.64, "RPBE": 1.58}, "end_over_start_eV": {"r²SCAN": -1.03, "PBEsol": -0.92, "RPBE": -0.93}, "log10_of_the_hop's_rate_per_s": {"100 °C": {"r²SCAN": 0.0, "PBEsol": 0.4, "RPBE": 0.5, "spread": 0.5}, "400 °C": {"r²SCAN": 6.0, "PBEsol": 6.2, "RPBE": 6.3, "spread": 0.3}}, "in_r²SCAN": {"start's_distance_from_the_void_Å": 0.8, "at_the_start": {"neighbours": {"Si": {"count": 2, "shortest_Å": 2.42, "mean_Å": 2.43}, "Ta": {"count": 8, "shortest_Å": 2.56, "mean_Å": 2.75}}, "charge_e": 1.06, "volume_Å³": 8.6, "moment_μB": 0.0, "atoms_near": "Si 2.17 -0.78 0.73; Si 0.24 0.56 -2.35; Ta -0.08 -2.22 1.27; Ta -1.32 2.12 -0.67; Ta 1.38 1.93 1.17; Ta -1.68 -1.10 -1.80; Ta -0.82 0.87 2.52; Ta -2.57 -0.67 0.85; Ta 1.28 -2.05 -1.48; Ta 2.70 0.46 -1.51"}, "host_atoms_displaced_over_1_Å_at_the_start": {"Ta": 1}, "rise_in_the_cell's_pressure_on_insertion_GPa": 1.89, "estimated_change_at_a_relaxed_volume_eV": {"solution_energy": -0.09, "barrier": -0.02}, "at_the_top": {"neighbours": {"Si": {"count": 1, "shortest_Å": 2.56, "mean_Å": 2.56}, "Ta": {"count": 9, "shortest_Å": 2.48, "mean_Å": 2.82}}, "charge_e": 0.8, "volume_Å³": 10.3, "moment_μB": 0.0, "atoms_near": "Ta -1.69 -1.54 -0.96; Ta 1.29 0.99 1.94; Si 1.09 -0.82 -2.16; Ta -1.34 2.03 0.96; Ta 2.68 0.35 -0.44; Ta 1.18 -2.49 -0.28; Ta 0.35 2.53 -1.20; Ta -1.81 0.89 -2.26; Ta -2.30 -0.70 2.09; Ta 0.14 -2.09 2.44; Si 2.57 -1.31 1.60"}, "moving_most_across_the_top": "Si, 2.6 Å from the guest", "at_the_end": {"neighbours": {"Si": {"count": 1, "shortest_Å": 2.53, "mean_Å": 2.53}, "Ta": {"count": 9, "shortest_Å": 2.59, "mean_Å": 2.73}}, "charge_e": 0.87, "volume_Å³": 9.7, "moment_μB": 0.0}, "jump_Å": 2.3, "neighbours_left_behind": 4, "other_atoms_that_moved_over_1_Å": ["Si 2.7", "Ta 1.3"], "band": [[0.0, 0.0], [0.1, 0.13], [0.2, 0.33], [0.4, 0.74], [0.6, 0.79], [0.7, 0.83], [1.0, 0.95], [1.4], [1.8, 0.62], [2.2, -0.61], [2.3]], "other_bands'_tops_eV": ["2.67 (unfinished)", "2.77 (unfinished)", "2.86 (unfinished)"], "moved_with_spin": false, "rise_in_the_cell's_pressure_from_start_to_top_GPa": 0.22}}], "run_times": ["a search for paths on the learned potential PET-MAD-S 1.6 (101 atoms): 4,716 s on 16 vCPUs (AMD EPYC).", "r²SCAN relaxations and elastic bands in our DFT code, for a guest in a void (101 atoms): 36 s on one H100.", "searches for saddles and their ends with a learned potential, and not DFT, 7 runs (101 atoms): 39 to 152 s each on one shared H100.", "r²SCAN relaxations and elastic bands in our DFT code, for a guest in a void, 13 runs (101 atoms): 47 to 91 s each on one H200.", "searches for lower electronic states, and single points in r²SCAN, PBEsol and RPBE, in our DFT code, 10 runs (100 to 101 atoms): 44 to 148 s each on one H200.", "a search for paths on the learned potential PET-MAD-S 1.6 (101 atoms): 1,336 s on 4 vCPUs (AMD EPYC).", "r²SCAN relaxation of an element's crystal in our DFT code (1 atoms): 6 s on 8 vCPUs (AMD EPYC).", "PBEsol relaxation of an element's crystal in our DFT code (1 atoms): 5 s on 8 vCPUs (AMD EPYC).", "RPBE relaxation of an element's crystal in our DFT code (1 atoms): 6 s on 8 vCPUs (AMD EPYC).", "searches for lower electronic states, and single points in r²SCAN, PBEsol and RPBE, in our DFT code (100 atoms): 52 s on one H100."]}